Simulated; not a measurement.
{"formula": "BaWO4", "space_group": "I4_1/a", "property": "the optical frequencies, with the atoms that move in each", "method": {"name": "lattice dynamics at Γ, starting from the crystal as relaxed in r²SCAN+D4", "program": "our DFT code", "run_in": "r²SCAN+D4", "as_run": ["Our DFT code calculated the vibrations at Γ from displacements in r²SCAN+D4, for the relaxed crystal."], "in_general": "The harmonic frequencies at the zone centre of the primitive cell are calculated in the ground state's own method and magnetic order, for a metal or an insulator. They leave out the longitudinal shift, anharmonicity and the rest of the zone, so they can't show that a crystal is stable. Against 15 or more crystals' measurements, r²SCAN's and HSE06's highest frequency was typically 2 or 3% off, more if soft. Our DFT code gives the force constants, or VASP the forces on displaced atoms, from which our own scripts take them. The scripts impose the crystal's symmetry and the acoustic sum rule, and find the modes."}, "notes": ["Our DFT code calculated the vibrations at Γ from displacements in r²SCAN+D4, for the relaxed crystal."], "values": {"lowest_optical_vibration_at_Γ_in_cm⁻¹": 62, "highest_vibration_at_Γ_without_the_longitudinal_shift_in_cm⁻¹": 940}, "structure": {"origin_choice": 2, "cell": {"a": 5.626, "c": 12.627}, "sites": [["Ba", "4a", 0, 0.25, 0.125], ["W", "4b", 0, 0.25, 0.625], ["O", "16f", 0.1263, 0.0195, 0.7039]], "relaxed_in": "r²SCAN+D4", "starting_structure": "a calculated one from the Materials Project"}, "notes_on_the_results": {"notes": ["Optical vibrations at Γ in cm⁻¹, each with the element that has the largest share of its kinetic energy: 62 (73% W), 78 (×2, 42% W), 103 (×2, 55% O), 104 (×2, 57% Ba), 119 (63% Ba), 135 (87% Ba), 137 (×2, 52% O), 159 (100% O), 198 (×2, 88% O), 207 (100% O), 268 (90% O), 303 (×2, 88% O), 331 (99% O), 333 (100% O), 349 (96% O), 354 (×2, 93% O), 381 (98% O), 389 (100% O), 802 (×2, 88% O), 808 (89% O), 813 (×2, 88% O), 835 (87% O), 939 (100% O), 940 (100% O). In a polar crystal these are the transverse frequencies.", "Each element's frequency in cm⁻¹, if one of its atoms moved in every primitive cell, all in step, with the other atoms held, as a root mean square over sites and directions: Ba 105, W 307 and O 521. The root mean square of all the frequencies at Γ, with the three acoustic ones as zero, is 446 cm⁻¹."]}, "run_times": {"this_calculation": ["Our DFT code, r²SCAN+D4 finite-difference Γ-point phonons with their ground state (12 atoms, 4×4×4 k-mesh): 3.7 min on 16 vCPUs (Intel Xeon)."]}}